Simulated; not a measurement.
{"step": "SiOC(CF3)(CHC(CF3)(O))* → hfac* + Si*", "abbreviations": {"hfac": "hexafluoroacetylacetonate, C5HO2F6"}, "face": "Ir(111)", "about": "Part of a network of reactions for the thermal atomic layer deposition of Ir on itself. The slab was cut from the crystal at rev-vdW-DF2's lattice (a = 3.859 Å), and is 11.1 Å thick, with its lowest 67% of atoms held. In rev-vdW-DF2's tests of this slab with Cl, CO and an adatom, a finer k-mesh than the energies' moved an energy of adsorption by up to 0.02 eV (1.0%), a wider cell (where the site was the same) by 0.05 eV (2.3%), and more held layers by 0.06 eV (2.9%), where the percentages are of those energies' mean size.", "method": "Plane-wave PAW DFT in our DFT code. rev-vdW-DF2 made the structures and vibrations, from starts that learned potentials proposed, and r²SCAN+rVV10, optB88-vdW and RPBE are single points on those structures. optB88-vdW is close kin to rev-vdW-DF2, so their agreement shows little, and RPBE has no dispersion, so it binds large fragments too weakly. A star marks what is adsorbed. Each fragment is alone in its cell on a clean face, where a film that grows is crowded and rough. Energies are electronic, with no zero-point energy unless they say so. The slab is Ir150, with its lowest 100 atoms held, in a cell of 1.61 nm² by 30 Å, with a dipole correction. Its k-mesh is 2×2 shifted for structures and 3×3 shifted for energies, which are extrapolated from a Gaussian smearing of 0.2 eV. Each energy had a search for lower electronic states. rev-vdW-DF2's also tested for a magnet, and the other methods have spin only where it found one. Wavenumbers are with the slab held still, so by the reduced mass the stretch of a bond to one of its atoms is too low, by up to about half where that atom is much the lighter. Reactants and products are each at their lowest found, and apart, from runs that aren't among those timed here. Atoms count as bonded within 1.22 times the sum of their covalent radii plus 0.1 Å, and hollows of different stacking aren't told apart.", "search": "The learned potential PET-MAD began 18 scans and 40 guesses with the bonds half made, and refined the lowest, which it also tried at 24 other places. Another learned potential climbed from 32 copies of the lowest tops. DFT tried 4 of the lowest paths, and a lower one may exist. Moves between sites and conformers are taken to be faster than the step. One calculator jumped between all these structures, which is the likely cause of any warning on its trajectory's energy.", "known_errors": ["Against 15 barriers of small molecules on Ru, Rh, Ir and NiAl, derived from measurements (three are those of functionals that match molecular beams, one of them RPBE), the mean absolute error was 0.41 eV (46% of the mean size) in rev-vdW-DF2, 0.50 (55%) in r²SCAN+rVV10, 0.35 (39%) in optB88-vdW and 0.16 (18%) in RPBE. On average rev-vdW-DF2 put the 7 from the gas 0.56 eV (77%) too low, the 5 splittings on the surface 0.29 eV (31%) too low and the 3 recombinations 0.28 eV (22%) too high. In rev-vdW-DF2, 29 differences between them of over 0.2 eV (0.87 on average) were 58% off, and 86% had the right sign. So rev-vdW-DF2 missed our pass mark (0.2 eV and 25%, with differences under 50% off and 85% right in sign). RPBE met it. Trends between faces are barely tested. No measured case had a halogen, a precursor or a large ligand, or was on Mo or a silicide.", "A random 162 steps were searched again on PET-MAD alone, about three times as hard and from another seed. In rev-vdW-DF2 its top was over 0.1 eV lower (about 14% of a typical barrier) in 24, and that much higher in 11. Only 10 of the lower ones were converged saddles that lead to the products, and those were at most 0.5 eV lower.", "As a test of the program alone, VASP made r²SCAN+rVV10 single points on the same structures for 1099 steps of smaller fragments without spin. Its barriers differed from our DFT code's by a mean 0.004 eV (0.6% of their mean size), and by at most 0.03."], "outcome": "The top is a saddle that was converged on DFT's forces, with a negative curvature along its mode. DFT relaxations from its two sides gave the structures before and after it. Those could stop at 0.05 eV/Å, so either may be a shelf and no true minimum.", "top_above_the_reactants_eV": {"rev-vdW-DF2": 0.66, "r²SCAN+rVV10": 0.93, "optB88-vdW": 0.65, "RPBE": 0.59, "range": "0.34 eV, 48% of their mean size (0.28 eV without RPBE)"}, "reaction_energy_eV": {"rev-vdW-DF2": 0.33, "r²SCAN+rVV10": 0.37, "optB88-vdW": 0.37, "RPBE": 0.4, "range": "0.07 eV, 19% of their mean size (0.04 eV without RPBE)", "signs": "agree"}, "rates": {"about": "By transition-state theory, at kT/h over the highest in free energy of the top and the two sides, with no tunnelling, diffusion or count of equivalent paths. Where two fragments meet, a constant is per site, and is to be multiplied by both coverages. The adsorbate's atoms vibrate harmonically on a rigid slab, with imaginary modes and those under 50 cm⁻¹ raised to that, which understates the entropy of what is loosely bound.", "°C": [200, 300, 400], "forward": {"rev-vdW-DF2_zero_point_change_to_the_top_eV": -0.02, "rev-vdW-DF2_prefactor_over_the_top_at_300_°C_per_s": "1.4e+13", "log10_rate_constant_per_s": {"rev-vdW-DF2": [6.3, 7.5, 8.4], "r²SCAN+rVV10": [3.4, 5.1, 6.4], "optB88-vdW": [6.5, 7.7, 8.5], "RPBE": [7.1, 8.2, 9.0], "range": [3.7, 3.1, 2.6], "range_without_RPBE": [3.1, 2.6, 2.1]}}, "backward": {"rev-vdW-DF2_zero_point_change_to_the_top_eV": -0.01, "rev-vdW-DF2_prefactor_over_the_top_at_300_°C_per_s": "9.4e+12", "log10_rate_constant_per_s": {"rev-vdW-DF2": [9.4, 10.1, 10.5], "r²SCAN+rVV10": [7.0, 8.1, 8.8], "optB88-vdW": [10.1, 10.6, 11.0], "RPBE": [11.0, 11.4, 11.6], "range": [4.0, 3.3, 2.8], "range_without_RPBE": [3.1, 2.5, 2.2]}}}, "in_rev-vdW-DF2": {"apart": {"SiOC(CF3)(CHC(CF3)(O))*": "O to 1 Ir; C to 1 Ir (×3); Si to 3 Ir", "hfac*": "O to 1 Ir; C to 1 Ir (×3); O to 2 Ir", "Si*": "Si to 3 Ir"}, "along_the_path": {"before": {"eV_against_the_top_on_the_structures_mesh": -0.38, "parting_O6–Si7_Å": 1.76, "bonded": "O to 1 Ir (×2); C to 1 Ir (×2); Si to 3 Ir"}, "top": {"eV_against_the_top_on_the_structures_mesh": 0.0, "parting_O6–Si7_Å": 2.43, "bonded": "O to 1 Ir (×2); C to 1 Ir (×2); Si to 3 Ir"}, "after": {"eV_against_the_top_on_the_structures_mesh": -0.17, "parting_O6–Si7_Å": 3.09, "bonded": "O to 1 Ir (×2); C to 1 Ir (×2); Si to 3 Ir"}}, "at_the_top": {"bonds_to_the_slab_Å": {"O1–Ir(s)": [2.11], "C3–Ir(s)": [2.17], "C5–Ir(s)": [2.15], "O6–Ir(s)": [2.07], "Si7–Ir(s)": [2.34, 2.35, 2.8]}, "own_bonds_Å": {"O1–C2": 1.26, "C2–C3": 1.44, "C3–C5": 1.54, "C5–O6": 1.41, "C5–C8": 1.54, "C8–F9": 1.35, "C8–F10": 1.35, "C8–F11": 1.36, "C2–C12": 1.55, "C12–F13": 1.35, "C12–F14": 1.35, "C12–F15": 1.34}, "bader_charge_e": 0.07, "bader_charges_e": {"O1": -1.03, "C2": 0.82, "C3": -0.09, "C5": 0.43, "O6": -0.96, "Si7": 1.04, "C8": 1.74, "F9": -0.64, "F10": -0.64, "F11": -0.62, "C12": 1.78, "F13": -0.61, "F14": -0.63, "F15": -0.62}, "work_function_eV": {"clean": 5.75, "with_it": 5.81}, "d_band_centre_of_the_bonded_atoms_when_clean_eV": -2.13, "largest_move_of_a_slab_atom_Å": 0.11, "wavenumbers_cm-1": "143i 25 30 54 61 70 81 127 159 182 189 233 237 244 273 324 334 357 409 450 465 478 497 502 539 561 599 678 698 701 801 827 946 958 983 1061 1082 1090 1109 1137 1176 1201 1342 1462 3021", "structure_Å": "O1 0.00 0.00 2.13; C2 -0.61 1.02 2.56; C3 -0.41 2.39 2.16; H4 -1.05 3.08 2.73; C5 1.01 2.98 2.04; O6 0.82 4.38 2.03; Si7 2.63 6.00 1.88; C8 1.92 2.62 3.24; F9 3.12 3.25 3.19; F10 2.16 1.30 3.32; F11 1.32 3.00 4.40; C12 -1.63 0.72 3.69; F13 -1.02 0.85 4.89; F14 -2.67 1.59 3.65; F15 -2.12 -0.52 3.59; Ir(s) 0.36 -0.04 0.05; Ir(s) -1.05 2.34 0.09; Ir(s) 1.72 2.38 0.11; Ir(s) 0.34 4.75 0.05; Ir(s) 4.45 7.08 0.06; Ir(s) 3.17 4.69 0.01; Ir(s) 1.70 7.14 0.07"}}, "notes": ["Whatever has over nine atoms other than H is in a wider cell than the rest. Each energy is taken against its own cell's clean slab."], "run_times": ["a search for a fragment's poses with the learned potential PET-MAD (165 atoms): 1,277 s on 16 vCPUs (AMD EPYC).", "a search for a step's saddles with the learned potential PET-MAD (165 atoms): 3,071 s on 16 vCPUs (Intel Xeon).", "rev-vdW-DF2 search for a saddle and its ends in our DFT code, with the learned potential PET-MAD choosing the steps, 2 runs (165 atoms): 1,012 to 2,935 s each on 16 vCPUs (AMD EPYC).", "rev-vdW-DF2 relaxation of a slab in our DFT code (150 atoms): 177 s on 16 vCPUs (AMD EPYC).", "a run of our DFT code that needed more memory, 2 runs (150 to 165 atoms): 260 to 335 s each on 16 vCPUs (AMD EPYC).", "rev-vdW-DF2 single point on a slab in our DFT code, with a search for lower electronic states, 2 runs (150 to 165 atoms): 962 to 2,649 s each on 32 vCPUs (AMD EPYC, Intel Xeon).", "r²SCAN+rVV10 single point on a slab in our DFT code, with a search for lower electronic states, 2 runs (150 to 165 atoms): 475 to 781 s each on 16 vCPUs (AMD EPYC).", "optB88-vdW single point on a slab in our DFT code, with a search for lower electronic states, 2 runs (150 to 165 atoms): 189 to 430 s each on 16 vCPUs (AMD EPYC, Intel Xeon).", "RPBE single point on a slab in our DFT code, with a search for lower electronic states, 2 runs (150 to 165 atoms): 123 to 257 s each on 16 vCPUs (AMD EPYC, Intel Xeon).", "rev-vdW-DF2 single point on a slab in our DFT code, with a search for lower electronic states (150 atoms): 111 s on 16 vCPUs (AMD EPYC).", "searches for saddles and their ends with a learned potential, and not DFT (165 atoms): 33 s on one shared H100.", "rev-vdW-DF2 force constants of an adsorbate by finite differences in our DFT code, 3 runs (165 atoms): 1,688 to 5,573 s each on 16 vCPUs (AMD EPYC, Intel Xeon)."]}